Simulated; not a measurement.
{"formula": "Ca3InN3", "space_group": "Cmcm", "property": "band gap under pressure", "method": {"name": "r²SCAN, from cells of slightly less and more volume with the shape and atoms relaxed, at 0 K", "program": "dft", "known_error": "In our tests of r²SCAN on nine mostly stiff crystals without moments, the gap's dE/d ln V was on average 1.0 eV from the measured one and its dE/dP 7 meV per GPa, though a soft crystal's error per GPa can be many times that."}, "caution": "Some of these results are doubtful; see the notes after them.", "structure": {"cell": {"a": 9.132, "b": 10.407, "c": 5.031}, "sites": [["Ca", "4c", 0, 0.1026, 0.25], ["Ca", "8g", 0.2464, 0.3791, 0.25], ["In", "4c", 0, 0.6707, 0.25], ["N", "4c", 0, 0.881, 0.25], ["N", "8g", 0.2227, 0.6233, 0.25]], "relaxed_in": "r²SCAN", "starting_structure": "a calculated one from the Open Quantum Materials Database"}, "values": {"gap_slope_with_pressure_meV_per_GPa": 5.9, "gap_slope_with_log_volume_eV": -0.45, "least_direct_gap_slope_with_log_volume_eV": -0.45, "hydrostatic_bulk_modulus_GPa": 77.5}, "ground_state": {"method": "r²SCAN", "program": "dft", "energy_above_hull_meV_per_atom": 57, "band_gap_eV": 0.42, "magnetic_order": "none"}, "notes_on_the_results": {"notes": ["With 2% less and more volume (steps of 0.02 in ln V), and the shape and atoms relaxed, the pressure changes by +1.61 and −1.49 GPa, which is a bulk modulus of 77.5 GPa. Each 1% of volume changes a by 0.26%, b by 0.45% and c by 0.29%.", "The r²SCAN gap changes by +8 meV when squeezed and by −10 meV when stretched, so dE/d ln V is −0.45 eV and dE/dP is 5.9 meV per GPa.", "The gap stays direct, so the least direct gap has nearly the same slope.", "A slope of under 1 eV in the volume is within the method's error, so even its sign is unsure.", "The remaining notes are on the crystal's structure and ground state.", "In r²SCAN, a gap as narrow as this crystal's is often half the real one, or less."]}, "run_times": {"this_property": ["r²SCAN relaxation in a fixed cell, 6 runs (14 atoms, 168 k-points): from 9 s (2 steps) to 13 s (4 steps) on 16 vCPUs (AMD EPYC), summing to 71 s.", "r²SCAN single point with band energies, 3 runs (14 atoms, 90 k-points, bands at 46 k-points): 18 to 19 s each on 4 vCPUs (AMD EPYC), summing to 56 s.", "Together these used 23 vCPU-minutes."]}}